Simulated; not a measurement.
{"material": "amorphous SiO₂/largely crystalline HfO₂ with an oxide layer of 75% Sr and 25% Nd", "family": "dipole layers between amorphous silica and largely crystalline hafnia", "design": {"dopant": "Nd", "codopant": "Sr", "share": 75}, "added_cations_1e14_per_cm2": {"Nd": 1.81, "Sr": 5.44}, "method": "Learned potentials made this structure. NEP89 quenched the two films, and PET-MAD relaxed them, and then, with every mass set to 25 u, melted the middle of the stack at 5000 K, held it at 3200 K for 4.5 ps, cooled it to 1400 K in 9 ps and then to 100 K, and relaxed it. r²SCAN in our DFT code at 500 eV (PAW, Γ point, dipole correction) then relaxed it for up to 12 steps, towards 0.12 eV/Å. Atoms tagged 0 stayed where the potentials put them, and those tagged 2 moved as one body. The undoped stacks' and crystalline oxides' values were calculated beforehand in our DFT code, with the same PAW files. A threshold shift is the vacuum step of a blank, which is the same stack with a layer of HfO₂, less this stack's. The learned potential is poor for open 4f shells, so it melted La in place of Nd, and only the DFT relaxation tells the two apart. There Nd is trivalent, with its 4f electrons held in the core, so their levels are left out of the gap.", "check_against_measurements": "This method missed its check: for six elements, differences between mean shifts were 0.32 V off, where 0.25 was allowed and predicting no change gives 0.44. That supports a large change's direction, and not its size. The other quantities are unchecked. No measured shift was compared for Nd. Measured with Sr alone, in other stacks: the most negative of five caps of unknown dose (Kirsch et al., Applied Physics Letters, 2008), whose shifts were 0.25 to 0.6 V in size (Sivasubramani et al., VLSI Symposium 2007).", "limits": "There is no silicon channel, gate metal or fixed charge, and the layer was put at the interface by hand. The potentials have no explicit long-range electrostatics. PET-MAD's energies favour large dipoles more than r²SCAN's do, so it probably exaggerates differences between layers. The slab's free faces can set its gap. The melt's height is fixed by an assumed volume for each oxide, which the added thickness mostly repeats.", "note": "This is one small glass. Its step scatters from glass to glass by 0.6 to 1.2 V, depending on the layer, so only the mean of many is a prediction. A state's shares are as our DFT code divides it among the atoms, and another division would give other shares.", "caution": "Some of these results are doubtful; see the notes after them.", "zero_of_the_shifts": "The blank only adds HfO₂ to HfO₂, which should shift nothing, yet its vacuum step lies 0.26 ± 0.05 V from that of the stack with no layer, for an unknown cause. So the zero of these shifts is unsure by about that much, and those from the blank were mostly more negative than the measured ones.", "threshold_shift_of_all_cells_V": {"mean": -0.955, "standard_error": 0.083, "cells": 128, "mean_from_the_stack_with_no_layer": -0.69}, "r2SCAN": {"vacuum_step_hafnia_less_silica_eV": -0.543, "slab_gap_eV": 4.3, "highest_filled_state_shares": {"O": 0.92, "Si": 0.0, "Hf": 0.03, "Sr": 0.02, "Nd": 0.03}, "lowest_empty_state_shares": {"O": 0.4, "Si": 0.0, "Hf": 0.6, "Sr": 0.0, "Nd": 0.0}, "threshold_shift_V": -1.083, "largest_force_left_eV_per_angstrom": 0.119, "dopants": {"Nd": {"effective_coordination_number": 6.73, "oxygen_bond_angstrom": 2.456, "share_of_its_oxygens_on_Si": 0.2, "share_of_its_oxygens_on_Hf": 0.87}, "Sr": {"effective_coordination_number": 5.24, "oxygen_bond_angstrom": 2.518, "share_of_its_oxygens_on_Si": 0.42, "share_of_its_oxygens_on_Hf": 0.58}}, "Si_O_Si_bridges": 44, "oxygens_on_one_Si": 8, "O_O_bonds": 0}, "structure_from_the_learned_potentials": {"cell_angstrom": [10.5, 10.5, 29.0], "elements": "O O O Si O Si Si Si O O O O O O Si O Si Si O O O O O O Si O Si O O Si Si Si O Si O O O Si Si O O O O O O O O Si O O O Si O Si O O O O O O Si O Si O Si O Si O Si O Si O O O O O O O Hf O O O O O O Hf Hf Hf O Hf O Hf O O Hf O O O O O O O O O O Hf O O Hf O O O O Hf O Hf Hf O O O O Hf O Hf O O Hf O O O Hf Hf O O Hf Hf Hf Hf O Hf Hf O O Hf O O Sr Sr Nd Nd O Sr O Sr O Sr O O Sr O O", "tags": "10100011111111100111100011000101010111110011101110101110000000100111000011211211212212221111122212121121122211221111222221211221111121222221222111111111111111111", "positions_angstrom": [[5.7, 7.068, 11.602], [4.009, 0.845, 5.716], [1.59, 2.265, 11.605], [4.506, 9.771, 5.831], [3.148, 3.468, 6.183], [2.521, 4.906, 6.78], [3.099, 4.702, 9.649], [8.863, 3.019, 9.189], [3.279, 1.783, 13.542], [10.256, 6.826, 11.873], [0.677, 4.465, 12.5], [0.823, 1.016, 13.885], [2.345, 10.182, 12.079], [9.921, 9.345, 12.912], [7.106, 2.906, 11.488], [4.399, 2.02, 8.076], [7.486, 9.611, 6.022], [3.963, 1.702, 9.613], [4.97, 3.524, 16.293], [5.092, 1.313, 10.655], [7.958, 7.78, 12.521], [7.993, 0.663, 5.881], [10.472, 0.589, 6.265], [8.596, 8.468, 5.608], [6.206, 0.205, 11.07], [3.906, 5.859, 10.445], [9.773, 7.464, 6.164], [3.448, 8.718, 5.12], [9.188, 4.302, 8.293], [1.982, 1.191, 12.789], [3.411, 1.947, 6.778], [6.532, 7.23, 12.984], [0.634, 7.739, 5.274], [0.764, 3.578, 11.128], [2.069, 1.305, 7.437], [5.902, 7.924, 14.302], [1.064, 6.697, 14.089], [9.392, 8.215, 11.905], [0.076, 5.868, 13.122], [7.459, 3.297, 9.937], [2.666, 6.396, 6.072], [0.243, 10.16, 8.661], [9.335, 8.557, 10.279], [3.598, 3.23, 10.101], [1.545, 4.597, 10.111], [9.349, 5.873, 6.091], [6.217, 9.804, 9.726], [2.596, 9.55, 10.555], [1.426, 8.529, 10.0], [8.902, 1.745, 8.159], [5.777, 3.413, 12.117], [9.834, 4.478, 6.805], [3.876, 8.545, 10.486], [7.923, 4.566, 13.764], [9.982, 2.964, 10.376], [1.863, 9.152, 6.96], [10.144, 7.732, 7.741], [6.03, 9.548, 5.249], [9.42, 3.087, 5.999], [0.948, 4.583, 6.954], [9.185, 1.55, 6.559], [3.348, 5.159, 8.137], [4.82, 7.231, 10.27], [7.209, 9.273, 7.585], [2.166, 7.961, 5.845], [7.459, 1.26, 11.464], [10.494, 8.638, 9.139], [6.699, 5.649, 13.563], [1.078, 0.036, 7.321], [4.611, 9.432, 7.428], [5.838, 8.989, 8.383], [5.655, 7.423, 8.772], [0.525, 0.696, 20.293], [0.468, 2.048, 18.059], [1.72, 4.174, 23.828], [8.278, 0.616, 19.578], [6.211, 7.643, 20.162], [4.159, 0.665, 23.878], [9.545, 0.588, 17.925], [0.952, 4.172, 20.005], [1.755, 2.427, 21.871], [0.721, 4.304, 16.134], [1.719, 0.674, 23.824], [6.972, 7.668, 23.829], [8.332, 9.088, 18.207], [5.597, 4.168, 22.355], [0.348, 4.17, 22.352], [8.265, 5.917, 23.452], [0.516, 9.537, 18.075], [7.189, 2.276, 19.78], [5.549, 9.311, 17.808], [1.996, 6.147, 19.647], [8.677, 6.328, 18.703], [4.162, 4.167, 23.879], [5.596, 0.666, 22.356], [9.41, 0.67, 23.88], [2.876, 0.193, 18.995], [1.757, 9.418, 21.87], [7.685, 3.68, 15.082], [9.412, 4.169, 23.878], [2.949, 7.662, 16.405], [0.444, 7.69, 20.179], [9.728, 2.422, 22.062], [2.917, 0.422, 9.703], [10.028, 7.676, 16.191], [8.263, 9.417, 23.454], [9.733, 9.422, 22.065], [4.48, 2.417, 22.065], [6.735, 9.505, 19.535], [3.086, 2.807, 18.379], [7.007, 5.919, 21.869], [9.731, 5.919, 22.059], [2.875, 8.041, 19.224], [1.71, 2.28, 19.624], [3.472, 5.46, 18.651], [1.68, 6.022, 15.905], [8.262, 2.419, 23.455], [4.482, 9.416, 22.062], [7.008, 9.413, 21.871], [6.971, 4.171, 23.825], [1.721, 7.668, 23.822], [6.668, 2.42, 16.305], [1.758, 5.916, 21.866], [9.928, 7.749, 18.148], [9.25, 5.468, 13.952], [4.482, 5.916, 22.062], [0.346, 0.672, 22.355], [8.373, 2.256, 17.471], [5.949, 2.248, 18.237], [5.674, 4.099, 20.216], [3.56, 9.276, 17.6], [1.572, 9.484, 19.838], [9.413, 7.667, 23.875], [5.808, 0.626, 20.296], [0.349, 7.668, 22.35], [5.6, 7.666, 22.355], [3.013, 5.916, 23.451], [3.012, 2.418, 23.454], [4.162, 7.666, 23.879], [7.05, 5.735, 19.678], [3.013, 9.415, 23.453], [7.005, 2.417, 21.872], [6.969, 0.667, 23.825], [4.731, 3.933, 18.339], [3.142, 5.068, 15.044], [9.466, 0.073, 15.971], [4.639, 10.292, 14.159], [2.395, 2.479, 15.989], [0.8, 9.315, 15.08], [9.781, 4.223, 17.895], [2.916, 10.363, 16.045], [7.505, 9.04, 15.93], [8.27, 3.5, 12.542], [5.076, 6.132, 15.872], [0.885, 6.226, 17.992], [8.857, 1.048, 13.63], [8.238, 3.985, 19.766], [6.594, 0.779, 15.269], [3.778, 4.102, 12.862], [5.977, 9.858, 12.358], [6.167, 5.415, 17.935]]}, "structure_after_r2SCAN": {"cell_angstrom": [10.5, 10.5, 29.0], "elements": "O O O Si O Si Si Si O O O O O O Si O Si Si O O O O O O Si O Si O O Si Si Si O Si O O O Si Si O O O O O O O O Si O O O Si O Si O O O O O O Si O Si O Si O Si O Si O Si O O O O O O O Hf O O O O O O Hf Hf Hf O Hf O Hf O O Hf O O O O O O O O O O Hf O O Hf O O O O Hf O Hf Hf O O O O Hf O Hf O O Hf O O O Hf Hf O O Hf Hf Hf Hf O Hf Hf O O Hf O O Sr Sr Nd Nd O Sr O Sr O Sr O O Sr O O", "tags": "10100011111111100111100011000101010111110011101110101110000000100111000011211211212212221111122212121121122211221111222221211221111121222221222111111111111111111", "positions_angstrom": [[5.874, 6.868, 11.48], [4.009, 0.845, 5.716], [1.638, 2.018, 11.519], [4.506, 9.771, 5.831], [3.148, 3.468, 6.183], [2.521, 4.906, 6.78], [3.146, 4.621, 9.634], [8.888, 3.004, 9.185], [3.424, 1.516, 13.385], [10.282, 6.577, 11.692], [0.805, 4.243, 12.395], [0.998, 0.751, 13.862], [2.381, 9.967, 11.99], [10.138, 9.044, 12.875], [7.265, 2.75, 11.527], [4.399, 2.02, 8.076], [7.486, 9.611, 6.022], [4.033, 1.631, 9.618], [5.108, 2.984, 16.001], [5.155, 1.273, 10.68], [8.062, 7.662, 12.555], [7.993, 0.663, 5.881], [10.472, 0.589, 6.265], [8.596, 8.468, 5.608], [6.269, 0.139, 11.058], [3.939, 5.772, 10.444], [9.773, 7.464, 6.164], [3.448, 8.718, 5.12], [9.188, 4.302, 8.293], [2.085, 0.95, 12.705], [3.411, 1.947, 6.778], [6.641, 6.986, 12.899], [0.634, 7.739, 5.274], [0.858, 3.359, 11.039], [2.069, 1.305, 7.437], [5.904, 7.637, 14.175], [1.302, 6.451, 13.83], [9.494, 8.001, 11.855], [0.218, 5.666, 12.948], [7.515, 3.257, 9.989], [2.666, 6.396, 6.072], [0.243, 10.16, 8.661], [9.405, 8.487, 10.275], [3.695, 3.171, 10.124], [1.587, 4.402, 10.0], [9.349, 5.873, 6.091], [6.224, 9.82, 9.678], [2.676, 9.421, 10.472], [1.508, 8.442, 9.852], [8.902, 1.745, 8.159], [5.978, 3.189, 12.278], [9.834, 4.478, 6.805], [3.945, 8.417, 10.505], [8.13, 4.365, 13.726], [10.051, 2.818, 10.294], [1.863, 9.152, 6.96], [10.144, 7.732, 7.741], [6.03, 9.548, 5.249], [9.42, 3.087, 5.999], [0.948, 4.583, 6.954], [9.185, 1.55, 6.559], [3.348, 5.159, 8.137], [4.883, 7.122, 10.248], [7.209, 9.273, 7.585], [2.166, 7.961, 5.845], [7.579, 1.114, 11.402], [10.532, 8.619, 9.115], [6.905, 5.437, 13.476], [1.078, 0.036, 7.321], [4.611, 9.432, 7.428], [5.838, 8.989, 8.383], [5.655, 7.423, 8.772], [0.632, 0.052, 19.969], [0.68, 1.466, 17.772], [1.88, 3.508, 23.518], [8.42, -0.027, 19.302], [6.376, 6.993, 19.846], [4.319, -0.001, 23.568], [9.747, 0.026, 17.721], [1.128, 3.533, 19.702], [1.915, 1.762, 21.562], [0.724, 3.844, 15.826], [1.879, 0.008, 23.515], [7.132, 7.003, 23.519], [8.481, 8.453, 17.913], [5.756, 3.503, 22.045], [0.508, 3.505, 22.043], [8.425, 5.252, 23.143], [0.681, 8.933, 17.788], [7.346, 1.651, 19.466], [5.683, 8.708, 17.49], [2.195, 5.536, 19.367], [8.841, 5.668, 18.364], [4.322, 3.501, 23.569], [5.756, 0.001, 22.046], [9.569, 0.004, 23.571], [3.015, -0.374, 18.792], [1.917, 8.753, 21.561], [7.91, 3.498, 15.055], [9.572, 3.503, 23.568], [2.964, 7.235, 16.192], [0.592, 7.057, 19.876], [9.888, 1.756, 21.753], [3.034, 0.309, 9.651], [10.322, 7.098, 15.945], [8.423, 8.751, 23.144], [9.893, 8.756, 21.755], [4.64, 1.751, 21.755], [6.885, 8.865, 19.228], [3.251, 2.207, 18.11], [7.166, 5.254, 21.56], [9.891, 5.254, 21.749], [3.048, 7.446, 18.959], [1.915, 1.605, 19.347], [3.638, 4.885, 18.303], [1.665, 5.584, 15.696], [8.422, 1.753, 23.146], [4.641, 8.75, 21.753], [7.168, 8.748, 21.562], [7.131, 3.505, 23.516], [1.881, 7.002, 23.512], [6.899, 2.059, 16.077], [1.917, 5.25, 21.556], [10.065, 7.137, 17.882], [9.433, 5.31, 13.855], [4.642, 5.251, 21.752], [0.505, 0.007, 22.045], [8.568, 1.721, 17.3], [6.105, 1.648, 17.92], [5.825, 3.452, 19.914], [3.693, 8.767, 17.346], [1.708, 8.846, 19.553], [9.573, 7.002, 23.565], [5.958, -0.024, 19.973], [0.508, 7.002, 22.04], [5.76, 7.001, 22.046], [3.172, 5.25, 23.141], [3.171, 1.753, 23.144], [4.321, 7.0, 23.569], [7.228, 5.088, 19.38], [3.173, 8.75, 23.143], [7.165, 1.752, 21.563], [7.128, 0.002, 23.516], [4.876, 3.324, 18.044], [3.209, 4.659, 14.935], [9.677, -0.451, 15.772], [4.823, 10.084, 14.112], [2.448, 2.075, 15.745], [1.025, 8.879, 14.929], [10.028, 3.61, 17.772], [3.042, 9.919, 15.844], [7.735, 8.584, 15.599], [8.49, 3.296, 12.514], [5.108, 5.758, 15.795], [1.037, 5.607, 17.762], [9.095, 0.746, 13.554], [8.401, 3.361, 19.532], [6.934, 0.448, 15.012], [3.889, 3.826, 12.797], [6.075, 9.694, 12.271], [6.338, 4.776, 17.653]]}, "notes_on_the_results": {"known_limit": "Where our DFT code holds a lanthanide's 4f shell in the core, it uses pslibrary's PAW files with an added f projector. That projector was set by agreement with VASP, so a repeat in VASP isn't wholly independent. "}, "run_times": ["melt and quench of 2 cells with the learned potential PET-MAD, 64 runs (161 atoms): 1,930 to 5,712 s each on 4 vCPUs (AMD EPYC, Intel Xeon).", "r²SCAN relaxation in our DFT code, 128 runs (161 atoms): 146 to 1,354 s each on 16 vCPUs (AMD EPYC, Intel Xeon).", "HSE06 single point in our DFT code, 4 runs (161 atoms): 535 to 1,103 s each on 16 vCPUs (AMD EPYC, Intel Xeon)."]}